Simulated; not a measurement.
{"material": "amorphous SiO₂/largely crystalline HfO₂ with an oxide layer of 75% Eu and 25% Rb", "family": "dipole layers between amorphous silica and largely crystalline hafnia", "design": {"dopant": "Rb", "codopant": "Eu", "share": 75}, "added_cations_1e14_per_cm2": {"Eu": 5.44, "Rb": 1.81}, "method": "Learned potentials made this structure. NEP89 quenched the two films, and PET-MAD relaxed them, and then, with every mass set to 25 u, melted the middle of the stack at 5000 K, held it at 3200 K for 4.5 ps, cooled it to 1400 K in 9 ps and then to 100 K, and relaxed it. r²SCAN in VASP at 420 eV (PAW, Γ point, dipole correction) then relaxed it for up to 12 steps, towards 0.12 eV/Å. Atoms tagged 0 stayed where the potentials put them, and those tagged 2 moved as one body. A threshold shift is the vacuum step of a blank, which is the same stack with a layer of HfO₂, less this stack's. The learned potential is poor for open 4f shells, so it melted Y in place of Eu, and only the DFT relaxation tells the two apart. There Eu is trivalent, with its 4f electrons held in the core, so their levels are left out of the gap. Our DFT code has no PAW file of Eu, Gd or Yb with 4f in the core, so VASP calculated these cells. The undoped ones are our DFT code's.", "check_against_measurements": "This method missed its check: for six elements, differences between mean shifts were 0.32 V off, where 0.25 was allowed and predicting no change gives 0.44. That supports a large change's direction, and not its size. The other quantities are unchecked. No measured shift was compared for Eu. No measured shift was compared for Rb.", "limits": "There is no silicon channel, gate metal or fixed charge, and the layer was put at the interface by hand. The potentials have no explicit long-range electrostatics. PET-MAD's energies favour large dipoles more than r²SCAN's do, so it probably exaggerates differences between layers. The slab's free faces can set its gap. The melt's height is fixed by an assumed volume for each oxide, which the added thickness mostly repeats.", "note": "This is one small glass. Its step scatters from glass to glass by 0.6 to 1.2 V, depending on the layer, so only the mean of many is a prediction. A state's shares are of its weight inside VASP's PAW spheres, and another division would give other shares.", "zero_of_the_shifts": "The blank only adds HfO₂ to HfO₂, which should shift nothing, yet its vacuum step lies 0.26 ± 0.05 V from that of the stack with no layer, for an unknown cause. So the zero of these shifts is unsure by about that much, and those from the blank were mostly more negative than the measured ones.", "threshold_shift_of_all_cells_V": {"mean": -0.809, "standard_error": 0.083, "cells": 127, "mean_from_the_stack_with_no_layer": -0.547}, "r2SCAN": {"vacuum_step_hafnia_less_silica_eV": -1.21, "slab_gap_eV": 4.211, "highest_filled_state_shares": {"O": 0.95, "Si": 0.0, "Hf": 0.05, "Eu": 0.0, "Rb": 0.0}, "lowest_empty_state_shares": {"O": 0.15, "Si": 0.0, "Hf": 0.8, "Eu": 0.05, "Rb": 0.0}, "threshold_shift_V": -0.172, "largest_force_left_eV_per_angstrom": 0.092, "dopants": {"Eu": {"effective_coordination_number": 4.95, "oxygen_bond_angstrom": 2.297, "share_of_its_oxygens_on_Si": 0.43, "share_of_its_oxygens_on_Hf": 0.65}, "Rb": {"effective_coordination_number": 7.31, "oxygen_bond_angstrom": 2.979, "share_of_its_oxygens_on_Si": 0.71, "share_of_its_oxygens_on_Hf": 0.64}}, "Si_O_Si_bridges": 41, "oxygens_on_one_Si": 14, "O_O_bonds": 0}, "structure_from_the_learned_potentials": {"cell_angstrom": [10.5, 10.5, 30.0], "elements": "O O O O O O O O Si O Si O O O Si O Si O O Si O Si O O Si Si Si O O O Si O O O Si O Si O O O Si O O O O O O O O Si Si Si Si O Si O O O O Si O O Si O Si O Si O O O Si Si Hf O O Hf Hf O O O O Hf O O O O O Hf O Hf O O O O Hf O O Hf O Hf O Hf O O O O O O Hf O O O O Hf Hf Hf O Hf O O Hf O O O Hf O Hf O O O Hf Hf O O Hf O Hf O O O Hf O Hf O O Eu Rb O O Eu Rb O Eu O O Eu Eu O Eu O O O", "tags": "001010101101101100101000000111100101010101101000101000101111001110101011212122221212212111121121211212122211222212112122112122122122112111121211111111111111111111", "positions_angstrom": [[5.346, 7.885, 5.778], [6.791, 5.822, 6.179], [10.329, 7.847, 12.325], [0.037, 2.566, 6.994], [7.175, 3.778, 12.741], [3.437, 4.273, 8.413], [10.337, 2.997, 11.992], [1.665, 0.792, 6.026], [2.726, 7.793, 10.621], [6.522, 9.505, 12.546], [1.586, 2.216, 6.788], [7.322, 4.78, 10.244], [2.092, 8.882, 11.63], [2.336, 8.826, 7.524], [7.376, 0.729, 9.822], [1.65, 3.566, 10.052], [7.77, 0.373, 6.626], [4.191, 5.452, 6.154], [5.463, 3.187, 10.911], [1.474, 7.513, 8.001], [6.12, 7.02, 14.908], [8.383, 5.905, 6.448], [7.542, 0.557, 8.222], [5.347, 9.317, 7.974], [9.937, 8.491, 6.238], [5.214, 8.133, 9.089], [2.143, 9.734, 6.163], [7.82, 2.119, 10.607], [7.948, 7.411, 11.819], [3.895, 8.543, 9.875], [1.181, 8.444, 12.918], [5.153, 6.782, 8.174], [8.458, 3.424, 8.313], [4.928, 1.183, 12.55], [2.932, 2.97, 9.228], [8.147, 9.992, 10.591], [5.375, 6.476, 6.576], [9.282, 5.644, 13.44], [8.534, 5.994, 8.073], [3.652, 5.089, 13.617], [9.028, 3.075, 6.815], [7.755, 8.043, 16.693], [9.892, 4.858, 10.1], [8.937, 9.77, 6.327], [1.314, 5.116, 12.106], [9.098, 7.178, 5.701], [3.725, 9.862, 5.722], [1.899, 6.135, 7.221], [5.782, 0.645, 10.118], [8.52, 4.809, 9.183], [7.252, 8.782, 11.313], [2.922, 4.879, 6.982], [5.168, 9.394, 6.346], [10.449, 7.977, 7.692], [9.038, 7.13, 12.974], [0.84, 8.941, 5.459], [6.406, 8.124, 10.112], [0.975, 9.782, 13.737], [3.375, 6.58, 11.464], [0.97, 9.305, 17.271], [6.382, 10.398, 5.913], [2.355, 1.893, 8.174], [2.606, 5.87, 12.716], [3.496, 1.902, 10.306], [7.242, 8.172, 15.136], [8.192, 1.866, 6.118], [4.897, 1.664, 11.03], [2.261, 3.598, 6.19], [1.635, 7.248, 9.574], [8.988, 4.465, 5.963], [0.521, 4.131, 11.051], [7.024, 3.479, 11.159], [3.97, 2.388, 24.116], [1.603, 0.575, 20.891], [2.681, 4.141, 24.486], [0.201, 4.599, 19.243], [1.304, 4.14, 23.016], [0.182, 9.39, 22.72], [7.962, 5.883, 22.526], [7.956, 9.385, 22.525], [9.774, 5.127, 17.319], [3.966, 9.388, 24.117], [1.305, 4.19, 20.907], [5.435, 5.889, 22.718], [5.12, 7.638, 24.537], [8.762, 4.032, 19.546], [2.708, 9.388, 22.534], [6.572, 0.732, 13.688], [1.995, 7.598, 20.85], [9.16, 6.983, 17.766], [6.211, 3.091, 18.335], [7.926, 7.637, 24.478], [8.826, 2.128, 17.076], [4.489, 6.425, 19.261], [1.303, 7.641, 23.018], [4.533, 9.374, 19.593], [2.675, 0.638, 24.488], [3.868, 10.232, 17.624], [2.001, 7.176, 13.612], [3.972, 5.888, 24.114], [6.492, 4.211, 20.904], [6.555, 4.14, 23.011], [5.652, 0.665, 17.35], [10.367, 7.641, 24.541], [5.122, 4.139, 24.539], [2.678, 7.641, 24.489], [7.574, 4.328, 15.652], [4.8, 4.612, 16.346], [9.215, 9.388, 24.109], [2.712, 5.892, 22.533], [0.184, 2.391, 22.72], [5.431, 9.39, 22.721], [5.781, 2.203, 14.932], [9.217, 2.389, 24.11], [6.458, 9.393, 20.274], [2.294, 2.394, 20.285], [5.118, 0.64, 24.541], [5.495, 2.592, 20.167], [7.925, 0.641, 24.474], [10.365, 0.639, 24.538], [2.69, 9.38, 20.461], [6.82, 9.788, 15.153], [7.928, 4.142, 24.487], [7.778, 9.432, 18.929], [6.548, 0.64, 23.009], [7.958, 2.397, 22.526], [4.976, 2.568, 16.687], [0.187, 5.891, 22.725], [10.369, 4.138, 24.54], [3.839, 3.804, 20.382], [1.301, 0.64, 23.016], [9.216, 5.887, 24.112], [7.316, 5.935, 18.318], [0.31, 2.364, 14.752], [6.551, 7.64, 23.008], [6.731, 7.499, 20.876], [7.722, 5.72, 20.355], [0.374, 7.822, 17.112], [6.354, 0.826, 20.846], [2.71, 2.386, 22.534], [3.02, 5.787, 20.289], [5.432, 2.39, 22.72], [8.025, 3.841, 17.55], [1.804, 5.652, 18.752], [2.077, 10.028, 16.32], [10.494, 1.089, 13.062], [3.974, 9.151, 14.125], [1.92, 9.471, 18.633], [10.204, 10.325, 17.244], [7.884, 0.07, 17.135], [1.917, 5.612, 16.0], [8.414, 1.342, 13.58], [5.736, 4.785, 14.323], [9.544, 6.523, 19.671], [3.211, 1.742, 16.784], [5.379, 6.634, 17.348], [9.004, 3.656, 14.065], [8.585, 8.045, 14.253], [0.861, 1.656, 16.693], [3.855, 1.43, 19.475], [4.437, 8.549, 16.882], [1.059, 2.798, 18.675]]}, "structure_after_r2SCAN": {"cell_angstrom": [10.5, 10.5, 30.0], "elements": "O O O O O O O O Si O Si O O O Si O Si O O Si O Si O O Si Si Si O O O Si O O O Si O Si O O O Si O O O O O O O O Si Si Si Si O Si O O O O Si O O Si O Si O Si O O O Si Si Hf O O Hf Hf O O O O Hf O O O O O Hf O Hf O O O O Hf O O Hf O Hf O Hf O O O O O O Hf O O O O Hf Hf Hf O Hf O O Hf O O O Hf O Hf O O O Hf Hf O O Hf O Hf O O O Hf O Hf O O Eu Rb O O Eu Rb O Eu O O Eu Eu O Eu O O O", "tags": "001010101101101100101000000111100101010101101000101000101111001110101011212122221212212111121121211212122211222212112122112122122122112111121211111111111111111111", "positions_angstrom": [[5.346, 7.885, 5.778], [6.791, 5.822, 6.179], [10.312, 7.839, 12.394], [0.037, 2.566, 6.994], [7.214, 3.732, 12.777], [3.437, 4.273, 8.413], [10.326, 2.949, 11.985], [1.665, 0.792, 6.026], [2.724, 7.759, 10.653], [6.5, 9.436, 12.546], [1.586, 2.216, 6.788], [7.335, 4.752, 10.262], [2.088, 8.83, 11.685], [2.336, 8.826, 7.524], [7.387, 0.711, 9.83], [1.644, 3.552, 10.052], [7.77, 0.373, 6.626], [4.191, 5.452, 6.154], [5.493, 3.16, 10.99], [1.474, 7.513, 8.001], [6.092, 6.868, 14.98], [8.383, 5.905, 6.448], [7.542, 0.557, 8.222], [5.347, 9.317, 7.974], [9.937, 8.491, 6.238], [5.214, 8.133, 9.089], [2.143, 9.734, 6.163], [7.848, 2.101, 10.603], [7.964, 7.369, 11.817], [3.906, 8.5, 9.912], [1.185, 8.394, 12.979], [5.153, 6.782, 8.174], [8.458, 3.424, 8.313], [4.925, 1.134, 12.585], [2.932, 2.97, 9.228], [8.151, 9.968, 10.61], [5.375, 6.476, 6.576], [9.272, 5.616, 13.52], [8.534, 5.994, 8.073], [3.561, 4.981, 13.651], [9.028, 3.075, 6.815], [7.791, 7.845, 16.742], [9.894, 4.841, 10.092], [8.937, 9.77, 6.327], [1.26, 5.087, 12.114], [9.098, 7.178, 5.701], [3.725, 9.862, 5.722], [1.899, 6.135, 7.221], [5.796, 0.636, 10.146], [8.52, 4.809, 9.183], [7.259, 8.739, 11.311], [2.922, 4.879, 6.982], [5.168, 9.394, 6.346], [10.449, 7.977, 7.692], [9.02, 7.089, 13.008], [0.84, 8.941, 5.459], [6.427, 8.111, 10.089], [1.016, 9.712, 13.842], [3.341, 6.521, 11.493], [0.936, 9.082, 17.405], [6.382, 10.398, 5.913], [2.355, 1.893, 8.174], [2.56, 5.81, 12.738], [3.533, 1.925, 10.304], [7.211, 8.018, 15.212], [8.192, 1.866, 6.118], [4.906, 1.644, 11.067], [2.261, 3.598, 6.19], [1.637, 7.258, 9.577], [8.988, 4.465, 5.963], [0.5, 4.093, 11.05], [7.061, 3.45, 11.19], [3.962, 2.153, 24.232], [1.61, 0.36, 21.025], [2.673, 3.906, 24.602], [0.196, 4.362, 19.343], [1.296, 3.905, 23.132], [0.174, 9.156, 22.836], [7.954, 5.649, 22.642], [7.948, 9.15, 22.641], [9.75, 4.919, 17.437], [3.958, 9.153, 24.233], [1.272, 3.964, 21.025], [5.427, 5.654, 22.834], [5.112, 7.404, 24.653], [8.748, 3.83, 19.665], [2.7, 9.154, 22.65], [6.516, 0.585, 13.752], [1.939, 7.351, 20.993], [9.126, 6.768, 17.895], [6.176, 2.897, 18.451], [7.918, 7.402, 24.594], [8.81, 1.966, 17.178], [4.453, 6.236, 19.473], [1.295, 7.406, 23.134], [4.451, 9.19, 19.763], [2.667, 0.404, 24.604], [3.826, 10.059, 17.782], [1.983, 7.106, 13.656], [3.964, 5.653, 24.23], [6.495, 3.979, 21.024], [6.547, 3.905, 23.127], [5.587, 0.488, 17.473], [10.359, 7.406, 24.657], [5.114, 3.904, 24.655], [2.67, 7.406, 24.605], [7.507, 4.187, 15.824], [4.696, 4.396, 16.445], [9.207, 9.153, 24.225], [2.704, 5.657, 22.649], [0.176, 2.156, 22.836], [5.423, 9.156, 22.837], [5.747, 2.025, 15.038], [9.209, 2.155, 24.226], [6.374, 9.161, 20.419], [2.278, 2.174, 20.409], [5.11, 0.405, 24.657], [5.474, 2.387, 20.295], [7.917, 0.406, 24.59], [10.357, 0.405, 24.654], [2.613, 9.133, 20.588], [6.74, 9.623, 15.222], [7.92, 3.907, 24.603], [7.638, 9.157, 19.031], [6.54, 0.406, 23.125], [7.95, 2.163, 22.642], [4.938, 2.374, 16.79], [0.179, 5.657, 22.841], [10.361, 3.903, 24.656], [3.816, 3.585, 20.533], [1.293, 0.405, 23.132], [9.208, 5.653, 24.228], [7.306, 5.747, 18.464], [0.276, 2.213, 14.775], [6.543, 7.405, 23.124], [6.722, 7.278, 21.016], [7.719, 5.512, 20.494], [0.343, 7.593, 17.246], [6.311, 0.6, 20.964], [2.702, 2.152, 22.65], [2.974, 5.55, 20.44], [5.424, 2.156, 22.836], [7.993, 3.651, 17.689], [1.795, 5.417, 18.875], [2.065, 9.785, 16.464], [10.427, 0.968, 13.014], [3.943, 9.04, 14.296], [1.852, 9.256, 18.778], [10.169, 10.098, 17.357], [7.824, -0.126, 17.236], [1.867, 5.44, 16.054], [8.324, 1.238, 13.621], [5.658, 4.628, 14.372], [9.52, 6.304, 19.791], [3.19, 1.526, 16.867], [5.327, 6.409, 17.493], [8.996, 3.584, 14.187], [8.518, 7.996, 14.27], [0.835, 1.451, 16.747], [3.834, 1.256, 19.556], [4.434, 8.387, 17.059], [1.051, 2.581, 18.803]]}, "run_times": ["melt and quench of 2 cells with the learned potential PET-MAD, 64 runs (162 atoms): 2,958 to 5,435 s each on 4 vCPUs (AMD EPYC, Intel Xeon).", "r²SCAN relaxation in VASP, 127 runs (162 atoms): 1,085 to 6,194 s each on 16 vCPUs (AMD EPYC, Intel Xeon).", "HSE06 single point in VASP, 4 runs (162 atoms): 1,265 to 1,934 s each on 16 vCPUs (AMD EPYC, Intel Xeon)."]}